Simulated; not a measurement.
{"property": "formation energy and charge levels of a defect in a 2D semiconductor or insulator", "host": "monolayer MoTe₂ (2H)", "formula": "MoTe2", "defect": "Sc on a site of Mo", "symbol": "Sc_Mo", "series": ["Atoms on a site of Mo, in monolayer MoTe₂, with what is put in changing", "Monolayers with Sc on the site of a cation, with the host changing"], "method": "Plane-wave PAW DFT in our DFT code, on a free-standing monolayer that repeats only in its plane, with no symmetry and no vibrations. r²SCAN+rVV10 made 63 rough relaxations in a cell of 36 sites at one k-point, from different sites, remade bonds, random moves and net spins, and from the lowest neutral shapes among 120 relaxations in the learned potential PET-MAD and in another. r²SCAN+rVV10 relaxed the lowest few at each charge in the main cell of 108 sites at Γ, and HSE06, which has no dispersion here, relaxed the lowest few of those, and each charge's shape at the next. r²SCAN+rVV10 also tried HSE06's lowest. rev-vdW-DF2 relaxed only r²SCAN+rVV10's lowest, or failing that HSE06's. Each of these three functionals has its own lattice, which is held. Forces were brought under 0.025 eV/Å. The charges from −2 to +2 were tried. The screened hybrid is a single point on HSE06's structure. It is r²SCAN with a share of exact exchange that follows the sheet's calculated screening, from 5% at short range to 100% at long range. Spin–orbit coupling is only in the values that name it, which are single points with any moment along the normal. Each listed charge's lowest state in the main cell was tested by our DFT code's search for lower electronic states. A charged cell is corrected to a lone defect by our own form of the dielectric-slab correction (after Komsa and others, Phys. Rev. X 4, 031044), with r²SCAN+rVV10's static polarisabilities and the far atoms' potentials.", "lab_check_and_known_error": "This kind missed its lab check for levels, sites and ionisation energies, and passed it for the type of doping. The levels were measured by tunnelling in Mo and W dichalcogenides on substrates, while these sheets are free, and are themselves uncertain by 0.1 to 0.35 eV. With spin–orbit shifts added, HSE06's one-electron levels missed 21 measured depths by 0.30 eV on average (14% of the gap, against a mark of 10%), mostly by being shallower, and ordered 87% of clearly different pairs rightly. Its charge transition levels missed 12 by 0.29 eV (15%), the screened hybrid's by 0.27 (14%), and both ordered only 55% rightly. HSE06 had the measured type of doping in 24 of 26 cases, and the site, shape or spin in 10 of 14, some of them measured on thicker crystals, and two hosts' ionisation energies missed by 3% on average. Before doubtful measurements were set aside those were 25 of 29, 10 of 15 and, for three hosts, 6%. No formation energy was checked against a measurement. In r²SCAN+rVV10, and mostly in Mo and W dichalcogenides, a cell about twice as large moved formation energies and levels by 0.02 eV on average (under 1% of the mean energy or gap), though a shallow carrier's can move by 0.2. In that functional VASP repeated 49 formation energies to 0.02 eV on average (0.7% of their mean size), and 99 levels to under 0.01 eV (0.3% of the gap). In 59 cases from across this kind, a search with three times the starts found an HSE06 state that was over 0.1 eV lower (4% of a typical gap) at 10 of 195 charges, by up to 0.85 eV, though at none in a Mo or W dichalcogenide.", "definitions": "A defect counts as named while its guests stay near their sites and no other atom leaves its own by most of a bond. Other defects of the same atoms, such as swaps, weren't searched in full. Charge transition levels are thermodynamic, between the lowest shapes and spins found at each charge, and include the weakly screened energy of charging a sheet in vacuum. Of the band gaps, only the screened hybrid's and G₀W₀'s have that energy too, so a level just beyond another method's edge (a negative depth) can be inside a free sheet's gap. The screened hybrid's depths can be a few tenths of an eV too large, as its gap is mostly wider than G₀W₀'s and lacks spin–orbit coupling. A substrate or a dielectric would narrow the gap, and make donors and acceptors shallower. A carrier spreads over the cell if its mean weight on the outer half of the atoms is over 60% of that on all. A charge that is only such a carrier isn't counted, and a method that doesn't hold a charge has no value for its levels. A defect that is positive at mid-gap acts as a donor, and one that is negative as an acceptor, while a neutral one may still be a deep trap. There two charges are given where a level lies within 0.1 eV, and a neutral defect's spread carrier counts as given up. The screening length is 2π times the in-plane polarisability. One-electron levels are Kohn–Sham eigenvalues above that method's valence band, aligned by the far atoms with no charge correction. They're among the ten bands on either side of the last filled one, less those that spread over the cell. Without spin or spin–orbit coupling each holds two electrons. HSE06's solid reservoirs have r²SCAN+rVV10's cells, which are scaled to its own minimum unless they hold layers, chains or molecules. In a limit that is rich in one of the host's elements, the monolayer sets the other's, and no further compound is considered. A method in which the monolayer is unstable against its elements has no such limits. Heights count from the bent sheet, and nearest atoms are in Å from the defect's middle, with z along the normal. Moments are Hirshfeld's. A small v is a vacancy.", "notes": ["Sc_Mo(+1) has another spin within 0.05 eV in HSE06, so its spin is undecided.", "Sc_Mo(0) has another spin within 0.05 eV in HSE06, so its spin is undecided.", "Sc_Mo(-1) has another spin within 0.05 eV in HSE06, so its spin is undecided.", "Sc_Mo(-2) has opposed moments in HSE06, which favours them, so it may be a broken-symmetry stand-in for the true spin state. Its largest moment is 0.7 μB there, and 0.5 in r²SCAN+rVV10.", "At the charge +2, HSE06 didn't hold a further hole at the defect.", "In the screened hybrid the charge +1 is stable over less than 0.15 eV, which is within the method's error."], "host_values": {"lattice_constants_Å": {"HSE06": [3.512], "r²SCAN+rVV10": [3.54], "rev-vdW-DF2": [3.538]}, "bonds_in_HSE06_Å": {"Mo–Te": [2.7]}, "band_gap_eV": {"HSE06": 1.57, "screened hybrid": 1.9, "r²SCAN+rVV10": 1.17, "rev-vdW-DF2": 1.11, "r²SCAN+rVV10 with spin–orbit coupling": 1.04, "G₀W₀ from r²SCAN, on HSE06's structure": 1.67}, "valence_band_from_the_vacuum_eV": {"HSE06": -5.22, "screened hybrid": -5.4, "r²SCAN+rVV10": -5.08, "rev-vdW-DF2": -5.08, "r²SCAN+rVV10 with spin–orbit coupling": -4.95}, "static_screening_length_in_r²SCAN+rVV10_Å": 67.6, "carriers_trapped_by_the_perfect_sheet": {"about": "In the same cells and methods, the sheet with no defect was searched for a pair of holes or of electrons that traps itself, from joined atoms and broken bonds, and in HSE06 for a single carrier, from a few distortions. A positive depth means that they are lower trapped than in the band, and a negative one that the state is metastable. No barrier to trapping was calculated, and none of this was checked against a measurement.", "states": [{"carriers": "an electron", "structure_in_HSE06": "No bond is made or broken. The largest moment is 0.78 μB, on Mo.", "transition": "(0/-1)", "below_the_conduction_band_eV": {"HSE06": -0.06, "screened hybrid": 0.02}}, {"carriers": "two electrons", "structure_in_HSE06": "No bond is made or broken. The largest moment is 0.80 μB, on Mo.", "transition": "(0/-2)", "below_the_conduction_band_eV": {"HSE06": -0.33, "screened hybrid": -0.24}}]}, "formation_energy_eV_per_formula_unit": {"HSE06": -1.0, "r²SCAN+rVV10": -0.66, "rev-vdW-DF2": -0.53}}, "formation_energy_when_neutral_eV": {"from hcp Sc and bcc Mo": {"HSE06": -0.67, "r²SCAN+rVV10": -0.83, "rev-vdW-DF2": -0.48}, "on the two limits": "They are lower bounds, since a guest's own compounds with the host's elements may form first, which can raise them by several eV.", "Mo-rich, with Sc from hcp Sc": {"HSE06": -0.67, "r²SCAN+rVV10": -0.83, "rev-vdW-DF2": -0.48}, "Te-rich, with Sc from hcp Sc": {"HSE06": -1.67, "r²SCAN+rVV10": -1.49, "rev-vdW-DF2": -1.01}}, "charge_with_the_Fermi_level_at_mid_gap": {"HSE06": "0 or -1", "screened hybrid": "0 or -1", "r²SCAN+rVV10": "0 or -1", "rev-vdW-DF2": "0 or -1"}, "charges_stable_within_the_gap": {"HSE06": [0, -1, -2], "screened hybrid": [1, 0, -1, -2]}, "charge_transition_levels": [{"transition": "(+1/0)", "from_the_vacuum_eV": {"HSE06": -5.35, "screened hybrid": -5.31, "rev-vdW-DF2": -5.26}, "above_the_valence_band_eV": {"HSE06": -0.14, "screened hybrid": 0.08, "rev-vdW-DF2": -0.18}, "below_the_conduction_band_eV": {"HSE06": 1.7, "screened hybrid": 1.82, "rev-vdW-DF2": 1.29}}, {"transition": "(0/-1)", "from_the_vacuum_eV": {"HSE06": -4.46, "screened hybrid": -4.45, "r²SCAN+rVV10": -4.49, "rev-vdW-DF2": -4.57, "r²SCAN+rVV10 with spin–orbit coupling": -4.47}, "above_the_valence_band_eV": {"HSE06": 0.76, "screened hybrid": 0.95, "r²SCAN+rVV10": 0.59, "rev-vdW-DF2": 0.51, "r²SCAN+rVV10 with spin–orbit coupling": 0.48}, "below_the_conduction_band_eV": {"HSE06": 0.81, "screened hybrid": 0.95, "r²SCAN+rVV10": 0.59, "rev-vdW-DF2": 0.6, "r²SCAN+rVV10 with spin–orbit coupling": 0.56}}, {"transition": "(-1/-2)", "from_the_vacuum_eV": {"HSE06": -3.82, "screened hybrid": -3.78, "r²SCAN+rVV10": -3.82, "rev-vdW-DF2": -3.94, "r²SCAN+rVV10 with spin–orbit coupling": -3.8}, "above_the_valence_band_eV": {"HSE06": 1.4, "screened hybrid": 1.62, "r²SCAN+rVV10": 1.25, "rev-vdW-DF2": 1.14, "r²SCAN+rVV10 with spin–orbit coupling": 1.14}, "below_the_conduction_band_eV": {"HSE06": 0.17, "screened hybrid": 0.29, "r²SCAN+rVV10": -0.08, "rev-vdW-DF2": -0.03, "r²SCAN+rVV10 with spin–orbit coupling": -0.1}}], "agreement_of_the_methods": "HSE06, r²SCAN+rVV10 and rev-vdW-DF2 agree on the sign of the formation energy from the elements, and span 0.35 eV, or 42% of the largest. HSE06, screened hybrid, r²SCAN+rVV10 and rev-vdW-DF2 agree on its charge at mid-gap, though a level lies close to there. From the vacuum, the 3 functionals' (+1/0) levels span 0.09 eV, or 6% of HSE06's gap. From the vacuum, the 4 functionals' (0/-1) levels span 0.12 eV, or 8% of HSE06's gap. From the vacuum, the 4 functionals' (-1/-2) levels span 0.16 eV, or 10% of HSE06's gap.", "states": [{"charge": 1, "method": "HSE06", "net_spin_μB": 2, "structure": "One Sc lies on a site of Mo, with 6 Te at 2.82 (×2) and 2.85 (×4) Å and 6 Mo at 3.62 (×2), 3.67 (×2) and 3.72 (×2) Å.", "largest_moments_μB": ["Mo 0.52", "Mo 0.52", "Mo 0.46", "Mo 0.46", "Mo 0.12", "Mo 0.12", "Sc 0.11"], "Bader_charges_e": ["Sc +1.59"], "one_electron_levels_in_the_gap_eV": {"HSE06": ["0.42: up, empty, 66% on Mo, 29% on Te", "1.09: up, empty, 75% on Mo, 25% on Te", "1.57: up, empty, 61% on Mo, 38% on Te", "0.52: down, empty, 65% on Mo, 30% on Te, 5% on Sc", "0.77: down, empty, 68% on Mo, 26% on Te, 6% on Sc", "0.88: down, empty, 63% on Mo, 29% on Te, 8% on Sc", "1.55: down, empty, 72% on Mo, 27% on Te"]}, "charge_correction_eV": 0.61, "nearest_atoms": ["Sc 0.00 0.00 0.00", "Te 1.86 -1.07 1.83", "Te 1.86 -1.07 -1.83", "Te -0.02 2.21 1.80", "Te -0.02 2.21 -1.80", "Te -1.92 -1.08 1.80", "Te -1.92 -1.08 -1.80", "Mo 1.84 -3.11 0.00", "Mo 3.62 -0.03 0.00", "Mo 1.78 3.21 0.00", "Mo -1.89 -3.14 0.00", "Mo -1.78 3.27 0.00", "Mo -3.72 -0.09 0.00"], "next_states_found": [{"higher_by_eV": {"HSE06": 0.01}, "net_spin_μB": 0, "structure": "One Sc lies on a site of Mo, with 6 Te at 2.82 (×2) and 2.85 (×4) Å and 6 Mo at 3.62 (×2), 3.67 (×2) and 3.72 (×2) Å. Its moments are opposed (a broken-symmetry state), so this isn't a true gap between multiplets."}]}, {"charge": 0, "method": "HSE06", "net_spin_μB": 3, "structure": "One Sc lies on a site of Mo, with 6 Te at 2.83 Å and 6 Mo at 3.65 Å.", "largest_moments_μB": ["Mo 0.51", "Mo 0.51", "Mo 0.51", "Mo 0.51", "Mo 0.51", "Mo 0.51", "Sc 0.16"], "Bader_charges_e": ["Sc +1.59"], "one_electron_levels_in_the_gap_eV": {"HSE06": ["1.02: up, empty, 74% on Mo, 25% on Te", "1.57: up, empty, 56% on Mo, 43% on Te", "0.88 (×2): down, empty, 66% on Mo, 27% on Te, 7% on Sc", "0.95: down, empty, 62% on Mo, 29% on Te, 9% on Sc"], "r²SCAN+rVV10 with spin–orbit coupling": ["0.33: empty", "0.42 (×2): empty", "0.69: empty"]}, "nearest_atoms": ["Sc 0.00 0.00 0.00", "Te -1.88 -1.09 1.82", "Te 0.00 2.17 1.82", "Te -1.88 -1.09 -1.82", "Te 1.88 -1.09 1.82", "Te 1.88 -1.09 -1.82", "Te 0.00 2.17 -1.82", "Mo 3.65 -0.06 0.00", "Mo -3.65 -0.06 0.00", "Mo 1.77 3.19 0.00", "Mo -1.78 3.19 0.00", "Mo 1.87 -3.13 0.00", "Mo -1.88 -3.13 0.00"], "next_states_found": [{"higher_by_eV": {"HSE06": 0.04}, "net_spin_μB": 1, "structure": "One Sc lies on a site of Mo, with 6 Te at 2.83 Å and 6 Mo at 3.65 Å. Its moments are opposed (a broken-symmetry state), so this isn't a true gap between multiplets."}]}, {"charge": -1, "method": "HSE06", "net_spin_μB": 2, "structure": "One Sc lies on a site of Mo, with 6 Te at 2.82 (×4) and 2.85 (×2) Å and 6 Mo at 3.57 (×2), 3.63 (×2) and 3.68 (×2) Å.", "largest_moments_μB": ["Mo 0.63", "Mo 0.62", "Mo 0.53", "Mo 0.48", "Mo -0.22", "Mo 0.14", "Mo -0.11"], "Bader_charges_e": ["Sc +1.58"], "one_electron_levels_in_the_gap_eV": {"HSE06": ["0.06: up, filled, 70% on Mo, 28% on Te", "0.14: up, filled, 70% on Mo, 25% on Te", "1.19: up, empty, 68% on Mo, 31% on Te", "0.16: down, filled, 68% on Mo, 27% on Te, 5% on Sc", "0.99: down, empty, 63% on Mo, 29% on Te, 8% on Sc", "1.06: down, empty, 64% on Mo, 29% on Te, 6% on Sc"], "r²SCAN+rVV10 with spin–orbit coupling": ["0.10 (×2): filled", "0.47: empty", "0.53: empty", "0.85: empty"]}, "charge_correction_eV": 0.66, "nearest_atoms": ["Sc 0.00 0.00 0.00", "Te 1.85 -1.07 1.83", "Te 1.85 -1.07 -1.83", "Te -0.01 2.15 1.83", "Te -0.01 2.15 -1.83", "Te -1.90 -1.09 -1.81", "Te -1.90 -1.09 1.81", "Mo 3.57 0.03 0.00", "Mo 1.81 3.08 0.00", "Mo -1.74 3.19 0.00", "Mo 1.90 -3.10 0.00", "Mo -3.68 -0.09 0.00", "Mo -1.93 -3.14 0.00"], "next_states_found": [{"higher_by_eV": {"HSE06": 0.03}, "net_spin_μB": 0, "structure": "One Sc lies on a site of Mo, with 6 Te at 2.83 Å and 6 Mo at 3.58 (×2), 3.64 (×2) and 3.68 (×2) Å. Its moments are opposed (a broken-symmetry state), so this isn't a true gap between multiplets."}, {"higher_by_eV": {"HSE06": 0.17}, "net_spin_μB": 4, "structure": "One Sc lies on a site of Mo, with 6 Te at 2.84 Å and 6 Mo at 3.69 Å."}]}, {"charge": -2, "method": "HSE06", "net_spin_μB": 1, "structure": "One Sc lies on a site of Mo, with 6 Te at 2.81 (×2) and 2.83 (×4) Å and 6 Mo at 3.59 (×2), 3.62 (×2) and 3.68 (×2) Å.", "largest_moments_μB": ["Mo 0.67", "Mo 0.67", "Mo -0.51", "Mo -0.51", "Mo 0.43", "Mo 0.42", "Mo -0.13"], "Bader_charges_e": ["Sc +1.58"], "one_electron_levels_in_the_gap_eV": {"HSE06": ["0.11: up, filled, 61% on Mo, 35% on Te", "0.21 (×2): up, filled, 68% on Mo, 29% on Te", "1.39: up, empty, 60% on Mo, 37% on Te", "0.18: down, filled, 69% on Mo, 28% on Te", "0.36: down, filled, 57% on Mo, 35% on Te, 8% on Sc", "1.17: down, empty, 65% on Mo, 29% on Te, 6% on Sc"], "r²SCAN+rVV10 with spin–orbit coupling": ["0.05: filled", "0.17 (×2): filled", "0.27 (×2): filled", "0.62: empty", "1.01: empty"]}, "charge_correction_eV": 2.65, "nearest_atoms": ["Sc 0.00 0.00 0.00", "Te 1.84 -1.06 1.85", "Te 1.84 -1.06 -1.85", "Te -0.02 2.17 -1.82", "Te -1.88 -1.07 -1.83", "Te -0.02 2.17 1.83", "Te -1.89 -1.07 1.83", "Mo 1.82 -3.10 0.00", "Mo 3.59 -0.03 0.00", "Mo -1.86 -3.11 0.00", "Mo 1.76 3.16 0.00", "Mo -1.74 3.25 0.00", "Mo -3.68 -0.11 0.00"], "next_states_found": [{"higher_by_eV": {"HSE06": 0.27}, "net_spin_μB": 3, "structure": "One Sc lies on a site of Mo, with 6 Te at 2.82 (×4) and 2.85 (×2) Å and 6 Mo at 3.58 (×2), 3.70 (×2) and 3.72 (×2) Å."}]}], "run_times": ["r²SCAN+rVV10 single point in our DFT code (36 atoms): 14 s on 4 vCPUs (AMD EPYC).", "r²SCAN+rVV10 rough relaxations of the search, up to eight in turn, in our DFT code, 18 runs (36 atoms): 45 to 3,007 s each on 4 vCPUs (AMD EPYC, Intel Xeon).", "relaxations with a learned potential, and not DFT (36 atoms): 7 s on one shared H100.", "relaxations with the learned potential PET-MAD, and not DFT (36 atoms): 92 s on 16 vCPUs (AMD EPYC).", "r²SCAN+rVV10 single point in our DFT code, 5 runs (108 atoms): 43 to 275 s each on 16 vCPUs (AMD EPYC, Intel Xeon).", "r²SCAN+rVV10 relaxation in our DFT code, 10 runs (108 atoms): 109 to 453 s each on 16 vCPUs (AMD EPYC, Intel Xeon).", "HSE06 single point in our DFT code (108 atoms): 14 s on one H100.", "HSE06 relaxation in our DFT code, 7 runs (108 atoms): 408 to 1,584 s each on 16 vCPUs (Intel Xeon).", "HSE06 relaxation in our DFT code, 7 runs (108 atoms): 18 to 55 s each on one H200.", "HSE06 relaxation in our DFT code (108 atoms): 64 s on one H100.", "HSE06 search for a lower electronic state in our DFT code, 3 runs (108 atoms): 46 to 55 s each on one H200.", "screened hybrid single point in our DFT code (108 atoms): 31 s on one H200.", "screened hybrid single point with a search for a lower electronic state in our DFT code, 4 runs (108 atoms): 119 to 156 s each on one H200.", "rev-vdW-DF2 single point in our DFT code (108 atoms): 26 s on 16 vCPUs (AMD EPYC).", "rev-vdW-DF2 relaxation with a search for a lower electronic state in our DFT code, 4 runs (108 atoms): 277 to 689 s each on 16 vCPUs (Intel Xeon).", "r²SCAN+rVV10 search for a lower electronic state in our DFT code, 4 runs (108 atoms): 318 to 3,596 s each on 16 vCPUs (AMD EPYC, Intel Xeon).", "r²SCAN+rVV10 spin–orbit single point in our DFT code (108 atoms): 15 s on one H200.", "r²SCAN+rVV10 spin–orbit single point with a search for a lower electronic state in our DFT code (108 atoms): 61 s on one H100.", "HSE06 search for a lower electronic state in our DFT code (108 atoms): 85 s on one H100.", "r²SCAN+rVV10 spin–orbit single point with a search for a lower electronic state in our DFT code, 2 runs (108 atoms): 52 to 55 s each on one H200."]}